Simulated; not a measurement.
{"formula": "CaSn2P2", "space_group": "P6_3/mmc", "property": "Mössbauer parameters", "of": {"nucleus": "119Sn"}, "method": {"name": "r²SCAN+rVV10", "program": "dft", "known_error": "In our tests its isomer shifts missed 27 measured ones by 0.12 mm/s on average, and its splittings were typically a quarter off, and too large for tin(II)."}, "notes": ["The parameters are for atoms at rest. Velocities are for the γ ray of 23.87 keV. The splitting has the sign of eQVzz, for the excited level's tabulated quadrupole moment Q of −132 mb (Stone, IAEA, INDC(NDS)-0833, 2021).", "The isomer shift is against CaSnO₃ or SnO₂, from the density at the nucleus by a straight line that is fitted to the measured shifts of 27 sites. How well it ranks similar crystals hasn't been tested.", "Spin–orbit coupling is left out, which can move the gradients at and beside Sn. In our tests it moved some heavy elements' by next to nothing, and Bi's in Bi₂Se₃ by over half."], "caution": "The crystal's structure or ground state is in some doubt; see the notes after the results.", "values": {"sites": {"Sn": {"isomer_shift_mm_per_s": 2.93, "quadrupole_splitting_mm_per_s": 0.99, "Vzz_1e21_V_per_m2": -11.9, "asymmetry": 0, "Vzz_axis": "along c"}}}, "structure": {"cell": {"a": 3.918, "c": 21.569}, "sites": [["Ca", "2a", 0, 0, 0], ["Sn", "4f", "1/3", "2/3", 0.1502], ["P", "4f", "1/3", "2/3", 0.5846]], "relaxed_in": "r²SCAN+rVV10", "starting_structure": "a calculated one, made by putting other elements into a structure from the Materials Project or the Crystallography Open Database and relaxing it with the learned potential PET-OMat"}, "ground_state": {"method": "r²SCAN+rVV10", "program": "dft", "energy_above_hull_meV_per_atom": 58, "magnetic_order": "none"}, "notes_on_the_results": {"notes": ["By Löwdin's projections, Sn's valence shell holds 1.73 s and 2.02 p electrons, of which the p orbital along the axis of Vzz holds 0.85 electrons, and the two across it 0.59 each on average. These counts move charge from anions to cations, so they compare only between sites with like neighbours, and to about 0.03 electron. In our tests such counts followed large changes of a gradient, but not always those of about 10%. In a few test crystals an s electron was worth about +3.6 mm/s of shift, and a p electron −0.4.", "The remaining notes are on the crystal's structure and ground state.", "The crystal lies 58 meV per atom above another structure of this formula, one from Alexandria in space group R-3m.", "At its size, the gap in r²SCAN+rVV10 is typically 20 to 40% too narrow, by our tests, and can be under half the real one."]}, "run_times": {"this_property": ["r²SCAN+rVV10 single point with electric field gradients (10 atoms, 200 k-points): 14 s on 4 vCPUs (AMD EPYC).", "r²SCAN+rVV10 single point (10 atoms, 200 k-points): 15 s on 4 vCPUs (AMD EPYC).", "Together these used 1.9 vCPU-minutes."]}}